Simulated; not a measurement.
{"formula": "C14H8ClCuN4", "space_group": "P2/c", "property": "effective masses", "method": {"name": "r²SCAN+rVV10 without spin–orbit coupling or phonons, as the bare bands' conductivity masses, averaged over each edge's carriers at 300 K", "program": "The DFT code and BoltzTraP2 26.3.1"}, "notes": ["A carrier's mass is the harmonic mean over directions.", "The distance to the next band is the least at one k-point, among the states within 0.1 eV of the edge.", "A density-of-states mass gives the effective density of states at 300 K, and can lie under the conductivity mass where a band isn't parabolic.", "Values are capped at 50 mₑ. A heavier mass is only rough, and the interpolation's noise can make it far too light.", "Coordinates of k are in the reciprocal axes of the conventional cell.", "The remaining notes are on the crystal's structure and ground state.", "r²SCAN binds monovalent Cu in halides too weakly against divalent Cu and the metal, by 0.3 to 0.5 eV for each Cu atom in our tests against measurement. So it makes the real CuCl, CuBr and CuI unstable, and halides with less Cu too stable.", "r²SCAN+rVV10 puts Cu's and Ag's filled d levels too high, so such a compound's gap is typically 0.6 to 1.1 eV too narrow, and can close."], "caution": "Some of these results are doubtful; see the notes after them.", "structure": {"cell": {"a": 3.651, "b": 12.042, "c": 12.804, "beta": 93.16}, "sites": [["Cu", "2e", 0, 0.0066, 0.25], ["C", "4g", 0.0661, 0.2337, 0.198], ["C", "4g", 0.0776, 0.4379, 0.2006], ["C", "4g", 0.0795, 0.3737, 0.7015], ["C", "4g", 0.1484, 0.334, 0.1483], ["C", "4g", 0.2344, 0.131, 0.0571], ["C", "4g", 0.2889, 0.329, 0.0488], ["C", "4g", 0.3324, 0.2261, 0.0034], ["N", "4g", 0.1029, 0.1333, 0.1521], ["N", "4g", 0.1574, 0.4665, 0.6525], ["H", "4g", 0.1426, 0.2954, 0.6646], ["H", "4g", 0.2601, 0.0496, 0.022], ["H", "4g", 0.3571, 0.4049, 0.0088], ["H", "4g", 0.4339, 0.2167, 0.9259], ["Cl", "2f", 0.5, 0.8934, 0.25]], "relaxed_in": "r²SCAN+rVV10", "starting_structure": "a measured one from the Crystallography Open Database"}, "values": {"electron_mass_mₑ": 5.3, "electron_masses_by_direction_mₑ": {"normal to the bc plane": 2.4, "along c": 9.9, "along b": 18}, "electron_density_of_states_mass_mₑ": 5.1, "effective_density_of_conduction_states_at_300_K_per_cm3": 2.9e+20, "conduction_bottom_at": "near k = (0.5, 0.19, 0.05)", "distance_to_the_next_conduction_band_eV": 0.0, "hole_mass_mₑ": 9.5, "hole_masses_by_direction_mₑ": {"along a": 3.3, "along b": "over 50", "normal to the ab plane": "over 50"}, "hole_density_of_states_mass_mₑ": 8.4, "effective_density_of_valence_states_at_300_K_per_cm3": 6.1e+20, "valence_top_at": "Γ", "distance_to_the_next_valence_band_eV": 0.0}, "ground_state": {"method": "r²SCAN+rVV10", "program": "dft", "energy_above_hull_meV_per_atom": 221, "magnetic_order": "none"}, "notes_on_the_results": {"notes": ["Holes, whose edge lies at Γ: 3.32 mₑ along a, 95 along b and 180 normal to the ab plane, with a harmonic mean of 9.46. Their density-of-states mass, with all bands and valleys, is 8.40 mₑ. At the edge's own wavevector, the next band lies 0.02 eV lower. Among the states within 0.1 eV of the edge, that vertical distance falls to zero.", "HSE06 puts the conduction bottom at zone-boundary point k = (0.5, 0, 0), so the electrons' masses may differ from these.", "The gap of these bands, 0.46 eV, is well under HSE06's with spin–orbit coupling, 1.45, so their edges may be other states than the real ones, or have other shapes.", "The remaining notes are on the crystal's structure and ground state.", "Its volume ends 5% smaller than in the measured structure from which it began. The calculation leaves out thermal and zero-point expansion."], "on_the_method": {"known_error": "We have no test on bands as narrow as its electrons' and holes', whose masses depend strongly on the functional, and whose real carriers often hop as small polarons."}}, "run_times": {"this_property": ["r²SCAN+rVV10 single point with band energies, 5 runs (56 atoms, 40 k-points): from 13 s (bands at 1 k-point) to 68 s (bands at 320 k-points) on 16 vCPUs (AMD EPYC), summing to 3.4 min.", "BoltzTraP2, band interpolation and Boltzmann transport (56 atoms, 6 bands, 144 irreducible k-points): 3 s on 4 vCPUs (AMD EPYC).", "Together these used 55 vCPU-minutes."]}}